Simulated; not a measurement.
{"formula": "PdCrF6", "space_group": "P-1", "property": "band gap", "method": {"name": "HSE06, without phonons or spin–orbit coupling", "program": "dft", "known_error": "In our tests on 44 magnetic insulators of 3d metals, HSE06 missed the measured gap, mostly an edge of absorption, by 0.7 eV on average, and was usually too wide."}, "notes": ["Whether the gap is direct is judged in the zone of the magnetic cell, which is twice as large as the crystal's primitive cell and folds its bands.", "The remaining notes are on the crystal's structure and ground state.", "r²SCAN+U can choose the wrong magnetic order, or give one to a crystal that really has none."], "values": {"band_gap_eV": 2.3, "gap_type": "direct", "least_direct_gap_eV": 2.3, "sizes_of_the_largest_moments_within_atomic_spheres_μB": {"Cr": 2.36, "Pd": 0.67}}, "structure": {"cell": {"a": 4.885, "b": 4.906, "c": 5.301, "alpha": 63.32, "beta": 89.68, "gamma": 61.19}, "sites": [["Pd", "1a", 0, 0, 0], ["Cr", "1f", 0.5, 0, 0.5], ["F", "2i", 0.1105, 0.1503, 0.253], ["F", "2i", 0.2517, 0.1565, 0.7422], ["F", "2i", 0.4269, 0.4607, 0.2674]], "relaxed_in": "r²SCAN+U (U = 1 eV on Cr)", "starting_structure": "a calculated one, made by putting other elements into a structure from the Materials Project or the Crystallography Open Database and relaxing it with the learned potential PET-OMat"}, "ground_state": {"method": "r²SCAN+U", "program": "dft", "energy_above_hull_meV_per_atom": 42, "band_gap_eV": 0.79, "magnetic_order": "antiferromagnetic"}, "run_times": {"this_property": ["HSE06 single point with band energies (16 atoms, 48 k-points, bands at 5 k-points, spin-polarised): 54 s on 16 vCPUs (AMD EPYC)."]}}